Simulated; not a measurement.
{"reaction": "[MoO₃(H₃SiO₄)]⁻ + H₄SiO₄ ⇌ [MoO₂(H₃SiO₄)₂(OH)]⁻", "what": "Exchange of hydroxide, oxide or water for H₄SiO₄, to give Mo(VI) with 2 × silicate, at a net charge of −1", "ligand": {"name": "silicate", "as_a_neutral_molecule": "H₄SiO₄", "SMILES_without_its_movable_protons,_and_with_its_donors_numbered": "[O-:1][Si]([O-:2])([O-:3])[O-:4]"}, "about": "An equilibrium in water at 25 °C and infinite dilution, of the sort that decides what wet etches, cleans and polishes dissolve and keep in solution. A complex here has one central atom, and is given in its lowest form found, with whatever number of bound waters that has. Ions and ligands are crossed to fill series, so many of these species would really precipitate, polymerise or react further, or form too slowly to be seen, and none of that is considered.", "series": ["Exchange of hydroxide, oxide or water for H₄SiO₄, to give M(VI) with 2 × silicate, at a net charge of −1", "Exchange of hydroxide, oxide or water for L, with a charge of 0, to give Mo(VI) with 2 × L, at a net charge of −1", "Exchange of hydroxide, oxide or water for H₄SiO₄, to give Mo(VI) with n × silicate, at a net charge of −1", "Exchange of hydroxide, oxide or water for H₄SiO₄, to give Mo(VI) with 2 × silicate, at a net charge of q"], "method": {"solvent": "There are two models of the water, both inside a continuum. The fuller one gives each solute 12 explicit outer waters, beyond any that are bound to its centre. The other has no outer waters. The continuum has no hydrogen bonds, and hydrates small or highly charged ions too weakly, so without outer waters a reaction that neutralises charge is often too favourable by many powers of ten.", "structures": "The learned potential OrbMol-v2, with a cheap continuum and corrections from DFT, searched the number of bound waters, the donors, the protons' places, the shape and the conformation. The lowest forms were then relaxed in B3LYP-D4 by PySCF, in C-PCM water with SMD's radii, with def2-SVP on H to F, def2-TZVP on heavier atoms (less the main groups' f functions), and diffuse functions on N, chalcogens and halogens. They were ranked by their free energy in ωB97M-V, the main method, less 8 kJ/mol for each bound water, which is our estimate of its gain from outer waters. The lowest was given outer waters, as were any close second and any likely form with one or two more bound waters, which may last only among outer ones. The lowest of those was then taken, by that method and the potential's vibrations, or by DFT's own where those were in doubt. It's used in every method. The model with no outer waters uses the form from which that cluster was begun, which needn't be its own lowest. Except under its clusters, a species is described below as it is with no outer waters.", "outer_waters": "The learned potential searched about 250 arrangements of the outer waters on that form, and B3LYP-D4 relaxed the whole of the likeliest cluster in which the solute keeps its protons and ligands. Its vibrations are from one-sided differences of DFT's forces, less the potential's estimate of their anharmonic error. A solute X has the chemical potential of X(H₂O)₁₂, less that of (H₂O)₁₂ at a twelfth of the liquid's concentration. One minimum so stands for the liquid's many arrangements. Bound waters may come off as it relaxes, which leaves more than 12 outer ones, and those further ones are subtracted at water's own chemical potential. The solute's conformation isn't searched again among the waters, so it may keep an inner hydrogen bond that they would really open. A free ligand, or an ion with only water's ligands, usually has the mean of two or three independent searches. Any CCSD(T) value with outer waters is ωB97M-V's, plus what CCSD(T) changes in the reaction without them, in which each proton is for this counted as H₃O⁺ less H₂O. There is none if a species has another form among the waters.", "free_energies": "All methods share the terms for nuclear motion: a rigid rotor with B3LYP-D4's unscaled harmonic vibrations, from differences of its forces, with Grimme's free-rotor entropy for modes under about 100 cm⁻¹. Small imaginary wavenumbers, which waters' nearly free turns often give, count as real. The terms include the spin's multiplicity and the symmetry number, which for a complex and its clusters is that of its donors on the nearest ideal polyhedron, halved if it's chiral and its ligand isn't. A linear complex has the whole molecule's, if that is larger. Other forms, conformers and orbital degeneracy aren't counted. Solutes are at 1 mol/L, and water is the pure liquid.", "stand_ins": "So it searched again, with a closed-shell element standing in for the centre, for the forms and outer waters of [MoO₃(H₃SiO₄)]⁻, and for the forms and outer waters of [MoO₂(H₃SiO₄)₂(OH)]⁻. DFT relaxed both results with the real element, and the second was taken if it was clearly lower or a new form.", "energies": "Final energies are single points by PySCF, in the def2-TZVPD basis with density fitting, in SMD's continuum of water at 25 °C, with SMD18's radii for Br and I and at least 2 Å for each metal. Elements past Kr have def2's scalar-relativistic core potentials, and there is no other relativity, no spin–orbit coupling and no counterpoise correction. The second continuum is C-PCM, with 1.2 times the van der Waals radii (1.32 Å for H, and at least 2.4 Å for metals) and no surface tensions. The values in a vacuum are on the same structures. There most ions with two or more negative charges don't bind their last electrons, which only the basis holds in. CCSD(T) is a composite estimate of its basis limit in a vacuum, with ωB97M-V's solvation energy added: Hartree–Fock in quadruple zeta, MP2's correlation extrapolated from triple and quadruple zeta (both by PySCF), and Psi4's DLPNO-CCSD(T) less its local MP2 in triple zeta, with its normal cut-offs, but for a tight one on pairs and looser ones on triples. The bases are jun-cc-pV(n+d)Z for H, B to F and Al to Cl, cc-pwCVnZ for the d block, and aug-cc-pwCVnZ less its highest diffuse shell for the heavier p block, with core potentials from Cu on. The d block's outer cores and the heavier p block's d shells are correlated, and other cores are frozen. On 14 small reactions of ours, the local approximation was 0.014 eV (0.6% of their mean size) from canonical CCSD(T) on average, and at most 0.04 eV (3%), and bound every complex a little too weakly. The local approximation can err more for a metal's oxo ions than for other species. On seven such reactions it was within 0.04 eV of canonical CCSD(T) for four, and off by 1.0, 2.2 and 2.3 powers of ten for the rest, the last being for HMnO₄'s pKa with no outer waters, which it puts at −2.0 against the canonical −4.3 (about 50% off).", "water": "With outer waters, a water molecule's chemical potential is the step from (H₂O)₁₂ to (H₂O)₁₃, by the means of about 16 searches of each. Without them, it's that of one molecule in the continuum, at 55.34 mol/L.", "properties": "Charges, spins and Wiberg's bond orders are of ωB97M-V's orbitals in SMD, in intrinsic atomic orbitals that are built on the free atoms' Hartree–Fock orbitals. The frontier levels are that calculation's too, where the lowest empty one is often a diffuse state, and the dipole is about the centre of mass.", "tests": "Of 464 species that were searched again with twice the starts, 13 came out over 14 kJ/mol lower with outer waters, which is 2.5 powers of ten in a constant, and 13 as much higher. The largest fall was 25 kJ/mol. Of 925 searches of outer waters on ions that had several, 1 ended over 25 kJ/mol above their middle one, or the lower of two. Such a stray is left out, but wouldn't be noticed in a complex with a ligand, which nearly always has only one. In 189 reactions with no outer waters, ωB97M-V/def2-QZVPPD was 2.9 kJ/mol from the main method on average (4.2% of their free energies' mean size). In 189 reactions with no outer waters, ωB97M-V by Psi4 was 0.9 kJ/mol from the main method on average (1.3% of their free energies' mean size).", "runs": "The runs below include those on rival forms, whose warnings needn't apply to the forms that are used."}, "results": [{"model": "with 12 outer waters", "equation": "[MoO₃(H₃SiO₄)]⁻ + H₄SiO₄ ⇌ [MoO₂(H₃SiO₄)₂(OH)]⁻", "known_error": "We found too few measured constants of this sort to check it. As a rough guide, this is the check of our binding constants. Against 553 binding constants that were measured, or follow from measured constants, ωB97M-V's values with 12 outer waters were 2.5 powers of ten off on average (50% of their mean size), with a mean error of +1.8.", "scatter": "Independent searches of one solute's outer waters scatter by about 6 kJ/mol, which here is a standard deviation of about 1.5 in the value.", "log₁₀ K of exchange": {"ωB97M-V": -3.9, "PBE0-D3(BJ)": -6.4, "r²SCAN-D4": -4.7, "CCSD(T)": -5.0}, "agreement": "The 4 methods agree in sign, and span 2.5, or 64% of ωB97M-V's value. They share the structures and the model of the water, whose errors aren't in that spread."}, {"model": "with no outer waters", "equation": "[MoO₃(H₃SiO₄)]⁻ + H₄SiO₄ ⇌ [MoO₂(H₃SiO₄)₂(OH)]⁻", "known_error": "We found too few measured constants of this sort to check it. As a rough guide, this is the check of our binding constants. Against 553 binding constants that were measured, or follow from measured constants, ωB97M-V's values with no outer waters were 9.3 powers of ten off on average (185% of their mean size), with a mean error of +9.3.", "log₁₀ K of exchange": {"ωB97M-V": -6.1, "PBE0-D3(BJ)": -6.7, "r²SCAN-D4": -5.4, "LC-ωPBE-D3(BJ)": -5.9, "CCSD(T)": -7.2}, "agreement": "The 5 methods agree in sign, and span 1.8, or 30% of ωB97M-V's value. They share the structures and the model of the water, whose errors aren't in that spread.", "in_another_continuum": {"ωB97M-V in C-PCM": -4.2}}], "free_energy's_parts_kJ_per_mol": {"ωB97M-V energy in a vacuum": -85.3, "ωB97M-V SMD solvation": 62.7, "B3LYP-D4 nuclear motion, with spin and symmetry": 57.4, "total with no outer waters": 34.8, "ωB97M-V change to the model with outer waters": -12.5, "total with 12 outer waters": 22.3}, "species": [{"species": "[MoO₃(H₃SiO₄)]⁻", "spin": "singlet", "coordination_number": 4, "shape": "tetrahedral", "bonds_to_the_centre": [{"donor": "O of H₃SiO₄", "B3LYP-D4_lengths_Å": [1.907], "ωB97M-V_bond_orders": [0.66]}, {"donor": "O", "B3LYP-D4_lengths_Å": [1.735, 1.736, 1.736], "ωB97M-V_bond_orders": [1.5, 1.5, 1.5]}], "ωB97M-V_charges_e": {"Mo": 1.88, "H₃SiO₄": -0.49, "O, on average": -0.8}, "the_ligands'_movable_protons_are_on": {"O": 3}, "most_positive_proton": {"on": "O", "ωB97M-V_charge_e": 0.425, "B3LYP-D4_bond_length_Å": 0.969}, "ωB97M-V_levels_eV": {"highest filled": -10.42, "lowest empty": 0.61}, "ωB97M-V_dipole_D": 10.4, "ωB97M-V_SMD_solvation_energy_kJ_per_mol": -309.1, "CCSD_T1_diagnostic": 0.0219, "B3LYP-D4_zero_point_energy_kJ_per_mol": 146.2, "symmetry_number": 3, "searched": {"relaxations by the learned potential": 1320, "constitutions ranked by DFT": 108, "forms that DFT began to relax": 32}, "other_forms": [{"form": "[MoO₃(H₃SiO₄)(H₂O)]⁻", "spin": "singlet", "shape": "trigonal bipyramidal", "donors": {"O of H₃SiO₄": 1, "O": 3, "H₂O": 1}, "the_ligands'_movable_protons_are_on": {"O": 3}, "free_energy_above_it_with_no_outer_waters_kJ_per_mol": {"ωB97M-V": 20.4, "PBE0-D3(BJ)": 23.3, "r²SCAN-D4": 15.9, "LC-ωPBE-D3(BJ)": 25.1}}], "forms_compared_with_outer_waters": {"about": "Each is from its own search, and as DFT left it. Their free energies are by ωB97M-V and the learned potential's vibrations, and are unsure by about 10 kJ/mol. ", "forms": [{"form": "[MoO₃(H₃SiO₄)]⁻", "spin": "singlet", "shape": "tetrahedral", "donors": {"O of H₃SiO₄": 1, "O": 3}, "the_ligands'_movable_protons_are_on": {"O": 3}, "free_energy_kJ_per_mol": 0}, {"form": "[MoO₃(H₃SiO₄)(H₂O)]⁻", "spin": "singlet", "shape": "trigonal bipyramidal", "donors": {"O of H₃SiO₄": 1, "O": 3, "H₂O": 1}, "the_ligands'_movable_protons_are_on": {"O": 3}, "free_energy_kJ_per_mol": 1}]}, "its_clusters_with_outer_waters": [{"hydrogen_bonds_given_to_the_outer_waters": 2, "hydrogen_bonds_taken_from_them": 6, "ωB97M-V_charge_on_them_e": -0.13, "B3LYP-D4_bonds_to_the_centre_Å": {"O of H₃SiO₄": [1.883], "O": [1.732, 1.734, 1.749]}, "ωB97M-V_chemical_potential_less_that_with_no_outer_waters_kJ_per_mol": -1.7}]}, {"species": "H₄SiO₄", "spin": "singlet", "the_ligands'_movable_protons_are_on": {"O": 4}, "most_positive_proton": {"on": "O", "ωB97M-V_charge_e": 0.428, "B3LYP-D4_bond_length_Å": 0.969}, "ωB97M-V_most_negative_donor's_charge_e": -0.92, "ωB97M-V_levels_eV": {"highest filled": -11.719, "lowest empty": 0.585}, "ωB97M-V_dipole_D": 0.04, "ωB97M-V_SMD_solvation_energy_kJ_per_mol": -61.8, "CCSD_T1_diagnostic": 0.011, "B3LYP-D4_zero_point_energy_kJ_per_mol": 146.7, "symmetry_number": 2, "searched": {"relaxations by the learned potential": 176, "constitutions ranked by DFT": 1, "forms that DFT began to relax": 5}, "its_clusters_with_outer_waters": [{"hydrogen_bonds_given_to_the_outer_waters": 4, "hydrogen_bonds_taken_from_them": 5, "ωB97M-V_charge_on_them_e": 0.13, "ωB97M-V_chemical_potential_less_that_with_no_outer_waters_kJ_per_mol": 3.9}, {"hydrogen_bonds_given_to_the_outer_waters": 4, "hydrogen_bonds_taken_from_them": 5, "ωB97M-V_charge_on_them_e": 0.13, "ωB97M-V_chemical_potential_less_that_with_no_outer_waters_kJ_per_mol": 3.7}, {"hydrogen_bonds_given_to_the_outer_waters": 4, "hydrogen_bonds_taken_from_them": 5, "ωB97M-V_charge_on_them_e": 0.12, "ωB97M-V_chemical_potential_less_that_with_no_outer_waters_kJ_per_mol": 6.5}]}, {"species": "[MoO₂(H₃SiO₄)₂(OH)]⁻", "spin": "singlet", "coordination_number": 5, "shape": "trigonal bipyramidal", "opposite_each_other": ["O of H₃SiO₄ and OH"], "bonds_to_the_centre": [{"donor": "O of H₃SiO₄", "B3LYP-D4_lengths_Å": [1.975, 2.0], "ωB97M-V_bond_orders": [0.57, 0.54]}, {"donor": "O", "B3LYP-D4_lengths_Å": [1.709, 1.722], "ωB97M-V_bond_orders": [1.7, 1.61]}, {"donor": "OH", "B3LYP-D4_lengths_Å": [1.951], "ωB97M-V_bond_orders": [0.71]}], "ωB97M-V_charges_e": {"Mo": 1.95, "H₃SiO₄, on average": -0.58, "OH": -0.45, "O, on average": -0.66}, "the_ligands'_movable_protons_are_on": {"O": 6}, "most_positive_proton": {"on": "O", "ωB97M-V_charge_e": 0.429, "B3LYP-D4_bond_length_Å": 0.969}, "ωB97M-V_levels_eV": {"highest filled": -10.619, "lowest empty": -0.134}, "ωB97M-V_dipole_D": 10.73, "ωB97M-V_SMD_solvation_energy_kJ_per_mol": -308.2, "CCSD_T1_diagnostic": 0.0196, "B3LYP-D4_zero_point_energy_kJ_per_mol": 301.4, "symmetry_number": 1, "searched": {"relaxations by the learned potential": 616, "constitutions ranked by DFT": 49, "forms that DFT began to relax": 18}, "other_forms": [{"form": "[MoO₂(H₂SiO₄)(H₃SiO₄)(H₂O)]⁻", "spin": "singlet", "shape": "octahedral", "donors": {"O of H₂SiO₄": 2, "O of H₃SiO₄": 1, "H₂O": 1, "O": 2}, "the_ligands'_movable_protons_are_on": {"O": 5}, "free_energy_above_it_with_no_outer_waters_kJ_per_mol": {"ωB97M-V": -0.7, "PBE0-D3(BJ)": 0.7, "r²SCAN-D4": -1.2, "LC-ωPBE-D3(BJ)": 1.0}}, {"form": "[MoO₂(H₂SiO₄)(H₃SiO₄)]⁻", "spin": "singlet", "shape": "trigonal bipyramidal", "donors": {"O of H₂SiO₄": 2, "O of H₃SiO₄": 1, "O": 2}, "the_ligands'_movable_protons_are_on": {"O": 5}, "free_energy_above_it_with_no_outer_waters_kJ_per_mol": {"ωB97M-V": -3.7, "PBE0-D3(BJ)": -7.3, "r²SCAN-D4": -3.0, "LC-ωPBE-D3(BJ)": -6.0}}], "B3LYP-D4_harmonic_wavenumbers_cm⁻¹": "42 43 59 68 76 122 127 141 160 181 195 203 225 234 237 254 272 293 295 310 325 340 347 351 383 395 399 424 442 482 505 559 686 726 779 787 808 810 856 873 876 887 891 898 908 931 971 991 1040 1082 3420 3656 3782 3808 3812 3813 3818", "B3LYP-D4_atoms_Å": "Mo 0.000 0.000 0.000; O 2.839 -0.039 3.564; Si 2.236 0.902 2.364; O 0.828 0.414 1.773; O 1.973 2.429 2.943; O 3.407 0.884 1.215; O -1.849 1.742 3.110; Si -1.492 2.538 1.710; O -1.236 1.430 0.572; O -2.771 3.431 1.181; O -0.268 3.599 1.947; O -1.201 -0.056 -1.537; O -0.150 -1.675 0.308; O 1.471 0.323 -0.835; H -1.957 2.270 3.915; H 3.069 0.776 0.305; H -3.032 4.206 1.700; H 2.700 2.931 3.341; H 0.568 3.250 2.338; H 2.408 -0.009 4.432; H -1.499 0.803 -1.875", "forms_compared_with_outer_waters": {"about": "Each is from its own search, and as DFT left it. Their free energies are by ωB97M-V and the learned potential's vibrations, and are unsure by about 10 kJ/mol. ", "forms": [{"form": "[MoO₂(H₃SiO₄)₂(OH)]⁻", "spin": "singlet", "shape": "trigonal bipyramidal", "donors": {"O of H₃SiO₄": 2, "OH": 1, "O": 2}, "the_ligands'_movable_protons_are_on": {"O": 6}, "free_energy_kJ_per_mol": 0}, {"form": "[MoO₂(H₂SiO₄)(H₃SiO₄)(H₂O)]⁻", "spin": "singlet", "shape": "octahedral", "donors": {"O of H₂SiO₄": 2, "O of H₃SiO₄": 1, "H₂O": 1, "O": 2}, "the_ligands'_movable_protons_are_on": {"O": 5}, "free_energy_kJ_per_mol": 13}]}, "its_clusters_with_outer_waters": [{"hydrogen_bonds_given_to_the_outer_waters": 5, "hydrogen_bonds_taken_from_them": 7, "ωB97M-V_charge_on_them_e": 0.06, "B3LYP-D4_bonds_to_the_centre_Å": {"O of H₃SiO₄": [1.975, 1.995], "O": [1.715, 1.723], "OH": [1.94]}, "ωB97M-V_chemical_potential_less_that_with_no_outer_waters_kJ_per_mol": -9.5}], "the_first_cluster's_B3LYP-D4_atoms_Å": "Mo 0.000 0.000 0.000; O 2.452 0.368 3.793; Si 2.026 1.186 2.453; O 0.678 0.662 1.756; O 1.788 2.781 2.823; O 3.295 1.025 1.404; O -2.036 1.927 2.627; Si -1.545 2.710 1.271; O -1.128 1.612 0.171; O -2.778 3.599 0.638; O -0.358 3.799 1.599; O -1.022 -0.210 -1.636; O -0.402 -1.552 0.611; O 1.579 0.013 -0.689; H -2.277 2.477 3.424; H 3.035 0.728 0.510; H -3.147 4.289 1.241; H 2.582 3.375 2.993; H 0.470 3.468 2.032; H 1.876 0.501 4.601; H -1.132 0.596 -2.208; O 3.895 4.321 3.185; H 4.554 3.840 2.621; H 4.240 4.260 4.090; O -2.240 -0.794 2.882; H -1.674 -1.180 2.190; H -2.175 0.181 2.745; O 0.828 0.779 5.866; H 0.056 0.184 5.698; H 0.509 1.693 5.698; O 0.203 3.428 5.091; H 0.741 3.282 4.282; H 0.697 4.081 5.611; O -2.539 3.578 4.658; H -2.834 4.336 4.108; H -1.584 3.718 4.845; O -1.165 -1.033 5.377; H -1.924 -0.972 5.977; H -1.553 -0.970 4.466; O 5.394 2.819 1.476; H 4.711 2.113 1.403; H 6.172 2.380 1.853; O -3.354 5.403 2.647; H -4.088 6.034 2.687; H -2.527 5.942 2.558; O -1.526 2.063 -3.062; H -1.740 1.930 -3.997; H -2.391 2.270 -2.623; O -3.861 2.441 -1.667; H -3.921 1.494 -1.401; H -3.562 2.905 -0.855; O -3.717 -0.261 -0.965; H -2.765 -0.357 -1.211; H -4.191 -0.876 -1.544; O -0.855 6.399 2.290; H -0.399 6.580 3.126; H -0.588 5.480 2.046"}], "run_times": ["a search by a learned potential (OrbMol-v2, with a cheap continuum), with single points by B3LYP-D4 in C-PCM water in PySCF (21 atoms): 209 s on 16 vCPUs (Intel Xeon).", "relaxation of the likeliest forms by B3LYP-D4 in C-PCM water, in PySCF, 6 runs (12 to 18 atoms): 232 to 864 s each on 8 vCPUs (AMD EPYC, Intel Xeon).", "a search by a learned potential (OrbMol-v2, with a cheap continuum), with single points and forces by B3LYP-D4 in C-PCM water in PySCF, 3 runs (21 to 27 atoms): 253 to 845 s each on 16 vCPUs (AMD EPYC, Intel Xeon).", "a search by a learned potential (OrbMol-v2, with a cheap continuum and a closed-shell stand-in for the centre), with single points by B3LYP-D4 in C-PCM water in PySCF (21 atoms): 175 s on 16 vCPUs (AMD EPYC).", "a search by a learned potential (OrbMol-v2, with a cheap continuum and a closed-shell stand-in for the centre), with single points and forces by B3LYP-D4 in C-PCM water in PySCF, 3 runs (21 to 27 atoms): 245 to 988 s each on 16 vCPUs (AMD EPYC, Intel Xeon).", "a search by a learned potential (OrbMol-v2, with a cheap continuum), with single points by B3LYP-D4 in C-PCM water in PySCF, 2 runs (3 to 9 atoms): 18 to 60 s each on 8 vCPUs (AMD EPYC).", "relaxation of the likeliest forms by B3LYP-D4 in C-PCM water, in PySCF, 2 runs (3 to 9 atoms): 17 to 154 s each on 4 vCPUs (AMD EPYC).", "vibrations by B3LYP-D4 in C-PCM water, in PySCF, 2 runs (3 to 9 atoms): 5 to 172 s each on 4 vCPUs (AMD EPYC).", "def2-TZVPD single points in PySCF, in four functionals in SMD water, and in ωB97M-V also in C-PCM and a vacuum, 13 runs (3 to 18 atoms): 11 to 1,041 s each on 4 vCPUs (AMD EPYC, Intel Xeon).", "vibrations by B3LYP-D4 in C-PCM water, in PySCF, 5 runs (12 to 21 atoms): 133 to 1,056 s each on 16 vCPUs (AMD EPYC, Intel Xeon).", "a search for forms with more bound waters by a learned potential (OrbMol-v2, with a cheap continuum), with single points by B3LYP-D4 in C-PCM water in PySCF, 2 runs (21 to 24 atoms): 84 to 100 s each on 8 vCPUs (Intel Xeon).", "a search of outer waters by a learned potential (OrbMol-v2, with a cheap continuum), 7 runs (45 to 57 atoms): 722 to 1,197 s each on 32 vCPUs (AMD EPYC, Intel Xeon).", "relaxation with outer waters by B3LYP-D4 in C-PCM water, in PySCF, 7 runs (45 to 51 atoms): 342 to 1,458 s each on 16 vCPUs (AMD EPYC, Intel Xeon).", "a search of outer waters by a learned potential (OrbMol-v2, with a cheap continuum), with a closed-shell stand-in for the centre, 4 runs (48 to 57 atoms): 845 to 1,235 s each on 32 vCPUs (AMD EPYC, Intel Xeon).", "def2-TZVPD single points in PySCF, in three functionals in SMD water, 4 runs (45 to 48 atoms): 561 to 1,030 s each on 16 vCPUs (AMD EPYC, Intel Xeon).", "def2-TZVPD single points in PySCF, in three functionals in SMD water, 3 runs (51 to 57 atoms): 901 to 1,290 s each on 32 vCPUs (AMD EPYC).", "vibrations with outer waters by B3LYP-D4 in C-PCM water, in PySCF, 8 runs (45 to 57 atoms): 1,294 to 4,595 s each on 32 vCPUs (AMD EPYC, Intel Xeon).", "relaxation of the likeliest forms by B3LYP-D4 in C-PCM water, in PySCF, 2 runs (24 atoms): 1,099 to 1,122 s each on 16 vCPUs (AMD EPYC).", "def2-TZVPD single points in PySCF, in four functionals in SMD water, and in ωB97M-V also in C-PCM and a vacuum, 5 runs (21 to 24 atoms): 682 to 947 s each on 8 vCPUs (AMD EPYC, Intel Xeon).", "relaxation with outer waters by B3LYP-D4 in C-PCM water, in PySCF, 4 runs (57 atoms): 1,063 to 1,889 s each on 32 vCPUs (AMD EPYC, Intel Xeon)."]}